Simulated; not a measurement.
{"formula": "SrMn3Al9", "space_group": "C2/m", "property": "electric field gradients and quadrupole couplings", "method": {"name": "r²SCAN", "program": "dft", "known_error": "In our tests on 74 crystals, none a known magnet or with a U, 83 quadrupole couplings lay typically 10% from the measured ones, but small ones can be far off, and in four salts with nearly degenerate d orbitals Fe's Mössbauer splittings were mostly 1.6 to 3 times too large."}, "notes": ["The gradients are for atoms at rest. Vzz is the tensor's principal value of largest size. A coupling is the size of eQVzz/h, for the isotope's tabulated quadrupole moment Q (Stone, IAEA, INDC(NDS)-0833, 2021). A site's number counts its element's sites in the structure's order.", "The gradients are those of the magnetic state, whose order, uneven filling of the orbitals or slight distortion can give a site a gradient or an asymmetry that the structure's symmetry forbids. Where it makes a site's atoms differ, the largest is given. An NQR line leaves out the hyperfine field of that order, which would split it.", "The remaining notes are on the crystal's structure and ground state.", "r²SCAN can give a metal moments that are too large, or that the real one lacks, and can choose the wrong order."], "caution": "Some of these results are doubtful; see the notes after them.", "values": {"sites": {"Sr": {"Vzz_1e21_V_per_m2": 2.97, "asymmetry": 0.63, "isotope": "87Sr", "quadrupole_coupling_size_MHz": 21.9, "highest_NQR_line_MHz": 3.53}, "Mn1": {"Vzz_1e21_V_per_m2": -1.02, "asymmetry": 0.57, "isotope": "55Mn", "quadrupole_coupling_size_MHz": 8.1, "highest_NQR_line_MHz": 2.3}, "Mn2": {"Vzz_1e21_V_per_m2": -3.33, "asymmetry": 0.62, "isotope": "55Mn", "quadrupole_coupling_size_MHz": 26.6, "highest_NQR_line_MHz": 7.49}, "Al1": {"Vzz_1e21_V_per_m2": -2.4, "asymmetry": 0.34, "Vzz_axis": "towards a neighbouring Mn", "isotope": "27Al", "quadrupole_coupling_size_MHz": 8.51, "highest_NQR_line_MHz": 2.5}, "Al2": {"Vzz_1e21_V_per_m2": 2.6, "asymmetry": 0.73, "Vzz_axis": "at 88° to its shortest bond (to Mn)", "isotope": "27Al", "quadrupole_coupling_size_MHz": 9.21, "highest_NQR_line_MHz": 2.55}, "Al3": {"Vzz_1e21_V_per_m2": 1.66, "asymmetry": 0.71, "Vzz_axis": "towards a neighbouring Al", "isotope": "27Al", "quadrupole_coupling_size_MHz": 5.9, "highest_NQR_line_MHz": 1.64}}}, "structure": {"cell": {"a": 5.184, "b": 13.022, "c": 6.872, "beta": 111.46}, "sites": [["Sr", "2a", 0, 0, 0], ["Mn", "2d", 0, 0.5, 0.5], ["Mn", "4e", 0.25, 0.25, 0], ["Al", "2c", 0, 0, 0.5], ["Al", "8j", 0.1019, 0.3834, 0.2237], ["Al", "8j", 0.1789, 0.1768, 0.3456]], "relaxed_in": "r²SCAN", "starting_structure": "a calculated one, made by putting other elements into a structure from the Materials Project or the Crystallography Open Database and relaxing it with the learned potential PET-OMat"}, "ground_state": {"method": "r²SCAN", "program": "dft", "energy_above_hull_meV_per_atom": 31, "magnetic_order": "antiferromagnetic"}, "notes_on_the_results": {"notes": ["By Löwdin's projections, Al1's p orbital along the axis of Vzz holds 0.86 electrons, and the two across it 0.71 each on average; Al2's p orbital along the axis of Vzz holds 0.67 electrons, and the two across it 0.82 each on average; Al3's p orbital along the axis of Vzz holds 0.65 electrons, and the two across it 0.78 each on average. These counts move charge from anions to cations, so they compare only between sites with like neighbours, and to about 0.03 electron. In our tests an imbalance of under 0.2 electron followed the gradient poorly.", "At Sr, Mn1 and Mn2, a coarser mesh of k-points may change the gradient by up to a quarter, or by 0.04 × 10²¹ V/m² where it is small.", "The remaining notes are on the crystal's structure and ground state.", "Against the structure on which the magnetic orders were first compared, the lowest one's relaxation shifts atoms by up to 0.04 Å."]}, "run_times": {"this_property": ["r²SCAN single point with electric field gradients, 2 runs (26 atoms, spin-polarised): 28 s (135 k-points) and 40 s (224 k-points) on 16 vCPUs (AMD EPYC).", "r²SCAN single point (26 atoms, 240 k-points, spin-polarised): 56 s on 16 vCPUs (AMD EPYC).", "Together these used 33 vCPU-minutes."]}}